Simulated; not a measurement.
{"formula": "Sc4InSiN2", "space_group": "P-6m2", "property": "Bader charges", "method": {"name": "r²SCAN, with Bader's analysis of the density", "program": "our DFT code", "known_error": "In our tests on over 100 crystals, our DFT code's and VASP's mean charges of an element differed by 0.01 e in the median, and by about 0.3 e at most, in perchlorates, where our DFT code's match a calculation with all the electrons."}, "notes": ["A Bader charge is not an oxidation state: in a salt it's usually smaller, and in an alloy it also counts how the atoms share the space.", "Our own script averages the atoms' charges, and gives any maximum of the density on a bond between two like atoms of a non-metal or metalloid to those atoms.", "Electrons between the atoms, as in an electride, count as an atom's unless the density has a maximum there."], "structure": {"cell": {"a": 3.242, "c": 14.124}, "sites": [["Sc", "2g", 0, 0, 0.3502], ["Sc", "2h", "1/3", "2/3", 0.1782], ["In", "1a", 0, 0, 0], ["Si", "1d", "1/3", "2/3", 0.5], ["N", "2i", "2/3", "1/3", 0.262]], "relaxed_in": "r²SCAN", "starting_structure": "a calculated one from the Open Quantum Materials Database"}, "values": {"mean_charges_e": {"Sc": 1.62, "In": -1.15, "Si": -1.32, "N": -2.0}, "mean_basin_volumes_Å3": {"Sc": 10.6, "In": 30.9, "Si": 25.9, "N": 14.7}}, "ground_state": {"method": "r²SCAN", "program": "our DFT code", "energy_above_hull_meV_per_atom": 108, "magnetic_order": "none"}, "run_times": {"this_property": ["Our DFT code, r²SCAN single point with Bader charges (8 atoms, 900 k-points): 18 s on 4 vCPUs (AMD EPYC)."]}}